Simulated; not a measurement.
{"material": "amorphous Zr₈₅Ba₁₅ oxynitride with 20% N", "nominal_atomic_percent": {"Ba": 5.59, "N": 12.54, "O": 50.17, "Zr": 31.69}, "how_its_cells_were_made": "The learned potential PET-MAD-S 1.6 cooled 6 melts of about 98 atoms (starting temperature 4000 to 4400 K) at 88 to 97 K/ps, with its pressure corrected to DFT's, to 45% of their starting temperature, and then to 300 K in a few ps. VASP, in r²SCAN+rVV10 without spin, then relaxed each glass's atoms and volume at 0 K. Springs kept the hot anions from pairing. So fast a quench leaves more disorder than a real glass has, and the composition may really crystallise or unmix.", "cell": "Number 1 of 6. One cell's values scatter about the glass's.", "atoms_in_the_cell": {"Ba": 5, "N": 12, "O": 49, "Zr": 31}, "structure": {"method": "A learned potential's quench, last relaxed in r²SCAN+rVV10 by our DFT code.", "cubic_cell_side_angstrom": 10.92, "positions_angstrom": {"Ba": [[7.97, 7.2, 5.86], [9.87, 10.45, 5.93], [6.08, 5.22, 0.83], [9.53, 0.04, 9.3], [5.53, 10.8, 0.42]], "N": [[4.23, 0.35, 4.37], [9.81, 8.56, 1.38], [1.45, 8.74, 2.24], [0.12, 6.09, 2.6], [3.81, 8.41, 4.84], [1.31, 8.01, 10.12], [3.96, 4.92, 8.03], [8.99, 0.73, 0.97], [0.58, 7.79, 5.36], [3.08, 2.32, 7.45], [1.64, 0.75, 2.42], [2.61, 2.47, 4.79]], "O": [[7.02, 10.28, 2.75], [6.3, 2.07, 3.61], [9.01, 8.56, 4.01], [2.28, 3.38, 2.28], [5.96, 3.68, 9.27], [6.22, 7.7, 3.65], [4.74, 4.13, 3.98], [9.62, 4.84, 0.36], [1.68, 10.4, 5.22], [9.96, 0.45, 3.44], [2.65, 5.58, 4.76], [1.96, 6.87, 7.47], [5.52, 3.12, 6.59], [6.55, 9.68, 5.88], [7.82, 4.44, 7.41], [1.5, 4.24, 6.97], [9.13, 8.61, 8.0], [8.38, 2.83, 9.67], [6.94, 9.8, 9.44], [0.94, 0.83, 8.12], [8.08, 3.18, 2.05], [4.19, 2.02, 1.27], [2.56, 3.67, 9.98], [1.9, 5.94, 0.69], [10.12, 3.25, 8.0], [0.35, 2.44, 10.48], [10.68, 1.98, 5.55], [10.86, 4.39, 4.58], [0.94, 9.31, 7.78], [5.52, 1.15, 8.57], [10.57, 3.05, 2.31], [8.3, 4.68, 4.62], [6.86, 7.98, 0.49], [9.49, 7.02, 9.83], [0.42, 5.51, 9.37], [7.74, 0.51, 7.57], [7.98, 2.38, 5.84], [10.05, 5.85, 7.11], [3.82, 6.42, 2.37], [4.06, 6.6, 10.39], [4.18, 9.36, 2.14], [3.66, 9.38, 10.34], [6.26, 7.57, 7.98], [8.12, 6.21, 2.3], [5.71, 5.66, 5.8], [0.9, 10.84, 10.85], [3.07, 1.1, 9.97], [7.35, 5.8, 9.55], [3.6, 10.09, 7.42]], "Zr": [[7.14, 2.42, 7.94], [9.39, 4.74, 2.84], [9.24, 4.91, 9.1], [8.15, 1.13, 2.77], [2.3, 8.6, 6.28], [9.46, 2.75, 0.47], [4.18, 2.75, 9.04], [10.88, 6.76, 0.45], [7.61, 7.87, 9.51], [3.08, 7.96, 0.7], [0.76, 2.19, 3.8], [1.14, 2.73, 8.47], [4.15, 2.23, 3.27], [4.6, 6.63, 4.27], [5.56, 9.67, 4.17], [9.58, 3.59, 6.08], [6.04, 10.24, 7.76], [10.77, 10.47, 1.6], [2.55, 5.75, 9.36], [2.65, 10.02, 3.28], [3.47, 3.97, 6.16], [10.84, 7.94, 3.39], [3.0, 0.8, 6.06], [2.1, 5.3, 2.59], [7.89, 8.22, 2.21], [5.91, 5.46, 7.97], [0.03, 7.58, 8.38], [0.85, 5.81, 5.86], [2.11, 1.89, 0.64], [2.11, 10.16, 9.3], [6.56, 3.63, 4.92]]}}, "density": {"method": "The volume that VASP's r²SCAN+rVV10 gave after the learned potential's quench.", "known_error": "It was 4% from the measured density (root mean square) in 45 oxide glasses and dense films.", "g_per_cm3": 5.7}, "thermal_conductivity": {"method": "Calculated by the harmonic theory of Allen and Feldman, in r²SCAN+rVV10 without spin, by our plane-wave PAW DFT code. That relaxed the cell's atoms again at its volume, to 0.003 eV/Å, and found its force constants by perturbation theory, at 500 eV and Γ. They were interpolated to 4×4×4 wavevectors, with the long-ranged forces of the Born charges. A mode's diffusivity sums its couplings to the others by the heat flux, and we gave that sum's delta function a Gaussian's standard deviation of 1.1 meV, which is four spacings of the lower half of the modes. The modes have Bose–Einstein statistics, and the structure is frozen at every temperature. Anharmonicity, the long free paths of sound waves, any electrons' heat and a film's interfaces are left out.", "known_error": "It usually reads low, and it failed its check on films. For about 55 bulk oxide glasses at room temperature, it gave a median 0.8 of the measured value, and 0.65 to 1.1 for eight in ten. About a quarter of those were measured as diffusivities, which we multiplied by our own heat capacities. For 19 oxide and nitride films the median was 0.8 too, but that range was 0.5 to 1.6, and it predicted the changes between one laboratory's films no better than assuming none. In–Zn and In–Ga–Zn oxides read 0.45 to 0.75, and no oxide of Hf or Zr could be checked. Other temperatures are nearly unchecked, and the cold values can be much lower still, as Si₃N₄'s was at 100 K.", "at_300_k_w_per_m_k": 0.891, "along_x_y_and_z_at_300_k_w_per_m_k": [0.882, 0.891, 0.9], "by_temperature_w_per_m_k": {"100 K": 0.441, "150 K": 0.62, "200 K": 0.745, "250 K": 0.831, "300 K": 0.891, "400 K": 0.963, "500 K": 1.0, "600 K": 1.03}}, "dielectric_response": {"method": "Perturbation theory in r²SCAN+rVV10 by our DFT code, on a shifted 2×2×2 mesh, with the ions' part from the harmonic modes at Γ. One soft mode can dominate that part in a cell.", "known_error": "These weren't themselves checked against measurements. In 356 oxide cells both constants were a median 2% above those of a method in VASP, whose static constant erred by about 25% against measured oxides. That one was 1.6 to 1.8 times too high for five of nine films with much La or Zr, and only 0.4 to 0.6 of the four highest measured constants, those of Nb₂O₅, SrTa₂O₆, LaLuO₃ and a bismuth borate.", "electronic_dielectric_constant": 5.23, "static_dielectric_constant": 26.1, "mean_born_charges_e": {"Ba": 2.96, "N": -3.29, "O": -2.63, "Zr": 4.96}}, "run_times": ["r²SCAN+rVV10 relaxation, perturbation theory with a field and Allen–Feldman sums in our DFT code (97 atoms): 507 s on 16 vCPUs (AMD EPYC)."]}